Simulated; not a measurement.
{"formula": "La3Cu2Zn2Si4", "space_group": "Immm", "property": "Bader charges", "method": {"name": "r²SCAN, with Bader's analysis of the density", "program": "our DFT code", "known_error": "In our tests on over 100 crystals, our DFT code's and VASP's mean charges of an element differed by 0.01 e in the median, and by about 0.3 e at most, in perchlorates, where our DFT code's match a calculation with all the electrons."}, "notes": ["Sites are numbered by element in the order of the structure's list, and are given only where an element's atoms differ by 0.05 e or more.", "A Bader charge is not an oxidation state: in a salt it's usually smaller, and in an alloy it also counts how the atoms share the space.", "Our own script averages the atoms' charges, and gives any maximum of the density on a bond between two like atoms of a non-metal or metalloid to those atoms.", "Electrons between the atoms, as in an electride, count as an atom's unless the density has a maximum there."], "caution": "The crystal's structure or ground state is in some doubt; see the notes after the results.", "values": {"mean_charges_e": {"La": 1.47, "Cu": -0.3, "Zn": -0.41, "Si": -0.75}, "charges_of_unlike_sites_e": {"La1": 1.44, "La2": 1.49, "Si1": -0.9, "Si2": -0.61}, "mean_basin_volumes_Å3": {"La": 22.3, "Cu": 14.6, "Zn": 18.9, "Si": 21.4}}, "structure": {"cell": {"a": 4.208, "b": 4.301, "c": 24.225}, "sites": [["La", "2a", 0, 0, 0], ["La", "4j", 0.5, 0, 0.1534], ["Cu", "4i", 0, 0, 0.2503], ["Zn", "4j", 0.5, 0, 0.4013], ["Si", "4i", 0, 0, 0.4508], ["Si", "4j", 0.5, 0, 0.3008]], "relaxed_in": "r²SCAN", "starting_structure": "a calculated one from the Open Quantum Materials Database"}, "ground_state": {"method": "r²SCAN", "program": "our DFT code", "energy_above_hull_meV_per_atom": 11, "magnetic_order": "ferromagnetic"}, "notes_on_the_results": {"notes": ["The remaining notes are on the crystal's structure and ground state.", "DFT often gives a metal weak moments that the real one lacks, so this one's may not be real."]}, "run_times": {"this_property": ["Our DFT code, r²SCAN single point with Bader charges (11 atoms, 400 k-points, spin-polarised): 54 s on 16 vCPUs (AMD EPYC)."]}}